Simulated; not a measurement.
{"formula": "Ti3PdAu", "space_group": "I4mm", "property": "Bader charges", "method": {"name": "r²SCAN, with Bader's analysis of the density", "program": "our DFT code", "known_error": "In our tests on over 100 crystals, our DFT code's and VASP's mean charges of an element differed by 0.01 e in the median, and by about 0.3 e at most, in perchlorates, where our DFT code's match a calculation with all the electrons."}, "notes": ["Sites are numbered by element in the order of the structure's list, and are given only where an element's atoms differ by 0.05 e or more.", "A Bader charge is not an oxidation state: in a salt it's usually smaller, and in an alloy it also counts how the atoms share the space.", "Our own script averages the atoms' charges, and gives any maximum of the density on a bond between two like atoms of a non-metal or metalloid to those atoms.", "Electrons between the atoms, as in an electride, count as an atom's unless the density has a maximum there.", "The values leave out spin–orbit coupling.", "The remaining notes are on the crystal's structure and ground state.", "r²SCAN can give a metal moments that are too large, or that the real one lacks, and can choose the wrong order."], "values": {"mean_charges_e": {"Ti": 0.72, "Pd": -1.03, "Au": -1.12}, "charges_of_unlike_sites_e": {"Ti1": 0.82, "Ti2": 1.01, "Ti3": 0.33}, "mean_basin_volumes_Å3": {"Ti": 13.9, "Pd": 19.7, "Au": 21.8}}, "structure": {"cell": {"a": 3.309, "c": 15.207}, "sites": [["Ti", "2a", 0, 0, 0], ["Ti", "2a", 0, 0, 0.2153], ["Ti", "2a", 0, 0, 0.6045], ["Pd", "2a", 0, 0, 0.7972], ["Au", "2a", 0, 0, 0.4084]], "relaxed_in": "r²SCAN", "starting_structure": "a calculated one from the Open Quantum Materials Database"}, "ground_state": {"method": "r²SCAN", "program": "our DFT code", "energy_above_hull_meV_per_atom": 72, "magnetic_order": "antiferromagnetic"}, "run_times": {"this_property": ["Our DFT code, r²SCAN single point with Bader charges (20 atoms, 288 k-points, spin-polarised): 2.1 min on 16 vCPUs (AMD EPYC)."]}}